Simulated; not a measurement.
{"reaction": "[Ru(H₂O)₆]²⁺ + C₂O₄²⁻ ⇌ [Ru(C₂O₄)(H₂O)₄] + 2 H₂O", "what": "Binding of C₂O₄²⁻, to give Ru(II) with 1 × oxalate, at a net charge of 0", "ligand": {"name": "oxalate", "as_a_neutral_molecule": "C₂H₂O₄", "SMILES_without_its_movable_protons,_and_with_its_donors_numbered": "[O-:1]C(=[O:2])C([O-:3])=[O:4]"}, "about": "An equilibrium in water at 25 °C and infinite dilution, of the sort that decides what wet etches, cleans and polishes dissolve and keep in solution. A complex here has one central atom, and is given in its lowest form found, with whatever number of bound waters that has. Ions and ligands are crossed to fill series, so many of these species would really precipitate, polymerise or react further, or form too slowly to be seen, and none of that is considered.", "series": ["Binding of C₂O₄²⁻, to give M(II) with 1 × oxalate, at a net charge of 0", "Binding of L, with a charge of −2, to give Ru(II) with 1 × L, at a net charge of 0", "Binding of C₂O₄²⁻, to give Ru(II) with n × oxalate, at a net charge of +2 − 2n"], "method": {"solvent": "There are two models of the water, both inside a continuum. The fuller one gives each solute 12 explicit outer waters, beyond any that are bound to its centre. The other has no outer waters. The continuum has no hydrogen bonds, and hydrates small or highly charged ions too weakly, so without outer waters a reaction that neutralises charge is often too favourable by many powers of ten.", "structures": "The learned potential OrbMol-v2, with a cheap continuum and corrections from DFT, searched the number of bound waters, the donors, the protons' places, the shape and the conformation. The lowest forms were then relaxed in B3LYP-D4 by PySCF, in C-PCM water with SMD's radii, with def2-SVP on H to F, def2-TZVP on heavier atoms (less the main groups' f functions), and diffuse functions on N, chalcogens and halogens. They were ranked by their free energy in ωB97M-V, the main method, less 8 kJ/mol for each bound water, which is our estimate of its gain from outer waters. The lowest was given outer waters, as were any close second and any likely form with one or two more bound waters, which may last only among outer ones. The lowest of those was then taken, by that method and the potential's vibrations, or by DFT's own where those were in doubt. It's used in every method. The model with no outer waters uses the form from which that cluster was begun, which needn't be its own lowest. Except under its clusters, a species is described below as it is with no outer waters.", "outer_waters": "The learned potential searched about 250 arrangements of the outer waters on that form, and B3LYP-D4 relaxed the whole of the likeliest cluster in which the solute keeps its protons and ligands. Its vibrations are from one-sided differences of DFT's forces, less the potential's estimate of their anharmonic error. A solute X has the chemical potential of X(H₂O)₁₂, less that of (H₂O)₁₂ at a twelfth of the liquid's concentration. One minimum so stands for the liquid's many arrangements. Bound waters may come off as it relaxes, which leaves more than 12 outer ones, and those further ones are subtracted at water's own chemical potential. The solute's conformation isn't searched again among the waters, so it may keep an inner hydrogen bond that they would really open. A free ligand, or an ion with only water's ligands, usually has the mean of two or three independent searches. Any CCSD(T) value with outer waters is ωB97M-V's, plus what CCSD(T) changes in the reaction without them, in which each proton is for this counted as H₃O⁺ less H₂O. There is none if a species has another form among the waters.", "free_energies": "All methods share the terms for nuclear motion: a rigid rotor with B3LYP-D4's unscaled harmonic vibrations, from differences of its forces, with Grimme's free-rotor entropy for modes under about 100 cm⁻¹. Small imaginary wavenumbers, which waters' nearly free turns often give, count as real. The terms include the spin's multiplicity and the symmetry number, which for a complex and its clusters is that of its donors on the nearest ideal polyhedron, halved if it's chiral and its ligand isn't. A linear complex has the whole molecule's, if that is larger. Other forms, conformers and orbital degeneracy aren't counted. Solutes are at 1 mol/L, and water is the pure liquid.", "energies": "Final energies are single points by PySCF, in the def2-TZVPD basis with density fitting, in SMD's continuum of water at 25 °C, with SMD18's radii for Br and I and at least 2 Å for each metal. Elements past Kr have def2's scalar-relativistic core potentials, and there is no other relativity, no spin–orbit coupling and no counterpoise correction. The second continuum is C-PCM, with 1.2 times the van der Waals radii (1.32 Å for H, and at least 2.4 Å for metals) and no surface tensions. The values in a vacuum are on the same structures. There most ions with two or more negative charges don't bind their last electrons, which only the basis holds in. CCSD(T) is a composite estimate of its basis limit in a vacuum, with ωB97M-V's solvation energy added: Hartree–Fock in quadruple zeta, MP2's correlation extrapolated from triple and quadruple zeta (both by PySCF), and Psi4's DLPNO-CCSD(T) less its local MP2 in triple zeta, with its normal cut-offs, but for a tight one on pairs and looser ones on triples. The bases are jun-cc-pV(n+d)Z for H, B to F and Al to Cl, cc-pwCVnZ for the d block, and aug-cc-pwCVnZ less its highest diffuse shell for the heavier p block, with core potentials from Cu on. The d block's outer cores and the heavier p block's d shells are correlated, and other cores are frozen. On 14 small reactions of ours, the local approximation was 0.014 eV (0.6% of their mean size) from canonical CCSD(T) on average, and at most 0.04 eV (3%), and bound every complex a little too weakly. ", "water": "With outer waters, a water molecule's chemical potential is the step from (H₂O)₁₂ to (H₂O)₁₃, by the means of about 16 searches of each. Without them, it's that of one molecule in the continuum, at 55.34 mol/L.", "properties": "Charges, spins and Wiberg's bond orders are of ωB97M-V's orbitals in SMD, in intrinsic atomic orbitals that are built on the free atoms' Hartree–Fock orbitals. The frontier levels are that calculation's too, where the lowest empty one is often a diffuse state, and the dipole is about the centre of mass.", "tests": "Of 464 species that were searched again with twice the starts, 13 came out over 14 kJ/mol lower with outer waters, which is 2.5 powers of ten in a constant, and 13 as much higher. The largest fall was 25 kJ/mol. Of 925 searches of outer waters on ions that had several, 1 ended over 25 kJ/mol above their middle one, or the lower of two. Such a stray is left out, but wouldn't be noticed in a complex with a ligand, which nearly always has only one. In 189 reactions with no outer waters, ωB97M-V/def2-QZVPPD was 2.9 kJ/mol from the main method on average (4.2% of their free energies' mean size). In 189 reactions with no outer waters, ωB97M-V by Psi4 was 0.9 kJ/mol from the main method on average (1.3% of their free energies' mean size).", "runs": "The runs below include those on rival forms, whose warnings needn't apply to the forms that are used."}, "doubts": ["Some of these results are doubtful; see the notes after them."], "results": [{"model": "with 12 outer waters", "equation": "[Ru(H₂O)₆]²⁺ + C₂O₄²⁻ ⇌ [Ru(C₂O₄)(H₂O)₄] + 2 H₂O", "known_error": "Against 553 binding constants that were measured, or follow from measured constants, ωB97M-V's values with 12 outer waters were 2.5 powers of ten off on average (50% of their mean size), with a mean error of +1.8. The other methods' average misses were: PBE0-D3(BJ) 3.3, r²SCAN-D4 2.9, CCSD(T) 2.5 (on 131). Between like-charged cases that differ only in the ion or the ligand, the 2741 changes were off by 67% of their measured mean size, and 92% of the 1754 of a power of ten or more had the right sign. Within one oxidation state, the 2708 changes were off by 67% of their measured mean size, and 92% of the 1736 of a power of ten or more had the right sign. The check of ωB97M-V, whose marks were 2 powers of ten, 50% and 85%, was missed. For the 172 with a ligand that we class, like this one, as binding by two donors, the mean error was +2.3, with a standard deviation of 1.8. For the 77 with this case's charges, the mean error was +2.1, with a standard deviation of 2.1. For the 9 with this ligand, the mean error was +1.9, with a standard deviation of 1.5. Too few have this ion to give an error for those.", "scatter": "Independent searches of one solute's outer waters scatter by about 6 kJ/mol, which here is a standard deviation of about 1.3 in the value.", "log₁₀ K of binding": {"ωB97M-V": 6.6, "PBE0-D3(BJ)": 7.8, "r²SCAN-D4": 9.1, "CCSD(T)": 8.9}, "agreement": "The 4 methods agree in sign, and span 2.5, or 38% of ωB97M-V's value. They share the structures and the model of the water, whose errors aren't in that spread."}, {"model": "with no outer waters", "equation": "[Ru(H₂O)₆]²⁺ + C₂O₄²⁻ ⇌ [Ru(C₂O₄)(H₂O)₄] + 2 H₂O", "known_error": "Against 553 binding constants that were measured, or follow from measured constants, ωB97M-V's values with no outer waters were 9.3 powers of ten off on average (185% of their mean size), with a mean error of +9.3. The other methods' average misses were: PBE0-D3(BJ) 10.0, r²SCAN-D4 10.1, LC-ωPBE-D3(BJ) 10.4, CCSD(T) 9.1 (on 188). Between like-charged cases that differ only in the ion or the ligand, the 2741 changes were off by 121% of their measured mean size, and 93% of the 1754 of a power of ten or more had the right sign. Within one oxidation state, the 2708 changes were off by 120% of their measured mean size, and 93% of the 1736 of a power of ten or more had the right sign. The check of ωB97M-V, whose marks were 2 powers of ten, 50% and 85%, was missed. For the 172 with a ligand that we class, like this one, as binding by two donors, the mean error was +9.8, with a standard deviation of 4.6. For the 77 with this case's charges, the mean error was +10.2, with a standard deviation of 3.4. For the 9 with this ligand, the mean error was +8.8, with a standard deviation of 1.9. Too few have this ion to give an error for those.", "log₁₀ K of binding": {"ωB97M-V": 15.4, "PBE0-D3(BJ)": 16.0, "r²SCAN-D4": 17.7, "LC-ωPBE-D3(BJ)": 15.7, "CCSD(T)": 17.7}, "agreement": "The 5 methods agree in sign, and span 2.3, or 15% of ωB97M-V's value. They share the structures and the model of the water, whose errors aren't in that spread.", "in_another_continuum": {"ωB97M-V in C-PCM": 20.9}}], "free_energy's_parts_kJ_per_mol": {"ωB97M-V energy in a vacuum": -1533.9, "ωB97M-V SMD solvation": 1462.2, "B3LYP-D4 nuclear motion, with spin and symmetry": -16.0, "total with no outer waters": -87.7, "ωB97M-V change to the model with outer waters": 50.3, "total with 12 outer waters": -37.4}, "species": [{"species": "[Ru(H₂O)₆]²⁺", "spin": "singlet", "spins_tried": ["singlet"], "coordination_number": 6, "shape": "octahedral", "bonds_to_the_centre": [{"donor": "H₂O", "B3LYP-D4_lengths_Å": [2.135, 2.136, 2.136, 2.136, 2.136, 2.136], "ωB97M-V_bond_orders": [0.29, 0.29, 0.29, 0.29, 0.29, 0.29]}], "ωB97M-V_charges_e": {"Ru": 0.95, "H₂O, on average": 0.18}, "most_positive_proton": {"on": "O", "ωB97M-V_charge_e": 0.436, "B3LYP-D4_bond_length_Å": 0.972}, "ωB97M-V_levels_eV": {"highest filled": -8.436, "lowest empty": 0.302}, "ωB97M-V_dipole_D": 0.05, "ωB97M-V_SMD_solvation_energy_kJ_per_mol": -910.0, "CCSD_T1_diagnostic": 0.0131, "B3LYP-D4_zero_point_energy_kJ_per_mol": 397.6, "B3LYP-D4_symmetric_stretch_of_the_bonds_to_the_centre_cm⁻¹": 395, "symmetry_number": 24, "searched": {"relaxations by the learned potential": 264, "constitutions ranked by DFT": 4, "forms that DFT began to relax": 5}, "its_clusters_with_outer_waters": [{"hydrogen_bonds_given_to_the_outer_waters": 12, "hydrogen_bonds_taken_from_them": 4, "ωB97M-V_charge_on_them_e": 0.64, "B3LYP-D4_bonds_to_the_centre_Å": {"H₂O": [2.15, 2.151, 2.154, 2.156, 2.156, 2.159]}, "ωB97M-V_chemical_potential_less_that_with_no_outer_waters_kJ_per_mol": -32.8}, {"hydrogen_bonds_given_to_the_outer_waters": 12, "hydrogen_bonds_taken_from_them": 5, "ωB97M-V_charge_on_them_e": 0.59, "B3LYP-D4_bonds_to_the_centre_Å": {"H₂O": [2.145, 2.152, 2.152, 2.159, 2.161, 2.165]}, "ωB97M-V_chemical_potential_less_that_with_no_outer_waters_kJ_per_mol": -34.3}, {"hydrogen_bonds_given_to_the_outer_waters": 12, "hydrogen_bonds_taken_from_them": 5, "ωB97M-V_charge_on_them_e": 0.61, "B3LYP-D4_bonds_to_the_centre_Å": {"H₂O": [2.147, 2.152, 2.154, 2.155, 2.155, 2.16]}, "ωB97M-V_chemical_potential_less_that_with_no_outer_waters_kJ_per_mol": -34.3}]}, {"species": "C₂O₄²⁻", "spin": "singlet", "ωB97M-V_most_negative_donor's_charge_e": -0.78, "ωB97M-V_levels_eV": {"highest filled": -8.676, "lowest empty": 1.176}, "ωB97M-V_dipole_D": 0.0, "ωB97M-V_SMD_solvation_energy_kJ_per_mol": -932.7, "CCSD_T1_diagnostic": 0.0196, "B3LYP-D4_zero_point_energy_kJ_per_mol": 61.3, "symmetry_number": 4, "searched": {"relaxations by the learned potential": 176, "constitutions ranked by DFT": 1, "forms that DFT began to relax": 2}, "its_clusters_with_outer_waters": [{"hydrogen_bonds_given_to_the_outer_waters": 0, "hydrogen_bonds_taken_from_them": 8, "ωB97M-V_charge_on_them_e": -0.58, "ωB97M-V_chemical_potential_less_that_with_no_outer_waters_kJ_per_mol": -24.8}, {"hydrogen_bonds_given_to_the_outer_waters": 0, "hydrogen_bonds_taken_from_them": 8, "ωB97M-V_charge_on_them_e": -0.53, "ωB97M-V_chemical_potential_less_that_with_no_outer_waters_kJ_per_mol": -19.6}, {"hydrogen_bonds_given_to_the_outer_waters": 0, "hydrogen_bonds_taken_from_them": 8, "ωB97M-V_charge_on_them_e": -0.59, "ωB97M-V_chemical_potential_less_that_with_no_outer_waters_kJ_per_mol": -25.5}]}, {"species": "[Ru(C₂O₄)(H₂O)₄]", "spin": "singlet", "spins_tried": ["singlet"], "coordination_number": 6, "shape": "octahedral", "opposite_each_other": ["H₂O and H₂O", "H₂O and carboxyl O of C₂O₄", "H₂O and carboxyl O of C₂O₄"], "bonds_to_the_centre": [{"donor": "carboxyl O of C₂O₄", "B3LYP-D4_lengths_Å": [2.077, 2.079], "ωB97M-V_bond_orders": [0.37, 0.36]}, {"donor": "H₂O", "B3LYP-D4_lengths_Å": [2.14, 2.145, 2.168, 2.171], "ωB97M-V_bond_orders": [0.28, 0.28, 0.25, 0.25]}], "ωB97M-V_charges_e": {"Ru": 0.9, "C₂O₄": -1.53, "H₂O, on average": 0.16}, "most_positive_proton": {"on": "O", "ωB97M-V_charge_e": 0.435, "B3LYP-D4_bond_length_Å": 0.971}, "ωB97M-V_levels_eV": {"highest filled": -7.756, "lowest empty": 0.543}, "ωB97M-V_dipole_D": 26.78, "ωB97M-V_SMD_solvation_energy_kJ_per_mol": -318.9, "CCSD_T1_diagnostic": 0.0176, "B3LYP-D4_zero_point_energy_kJ_per_mol": 333.9, "symmetry_number": 2, "searched": {"relaxations by the learned potential": 660, "constitutions ranked by DFT": 44, "forms that DFT began to relax": 11}, "other_forms": [{"form": "[Ru(C₂O₄)(H₂O)₅]", "spin": "singlet", "shape": "octahedral", "donors": {"carboxyl O of C₂O₄": 1, "H₂O": 5}, "free_energy_above_it_with_no_outer_waters_kJ_per_mol": {"ωB97M-V": 33.3, "PBE0-D3(BJ)": 32.2, "r²SCAN-D4": 33.2, "LC-ωPBE-D3(BJ)": 37.2}}], "B3LYP-D4_harmonic_wavenumbers_cm⁻¹": "33 52 65 78 85 105 116 126 135 149 162 171 203 226 288 337 347 364 367 375 385 468 518 522 554 561 573 587 666 671 698 712 788 848 906 1324 1420 1591 1594 1597 1603 1650 1657 3724 3733 3734 3739 3796 3802 3805 3809", "B3LYP-D4_atoms_Å": "Ru 0.000 0.000 0.000; O -0.507 0.816 -1.841; C -0.191 0.103 -2.858; O -0.409 0.409 -4.038; C 0.521 -1.250 -2.527; O 0.712 -1.475 -1.280; O 0.855 -2.010 -3.446; O -0.741 1.628 1.225; O -1.873 -1.032 0.084; O 1.895 1.001 -0.099; O 0.612 -0.954 1.852; H -1.167 1.347 2.052; H -1.402 2.181 0.777; H -2.641 -0.437 0.092; H -2.010 -1.610 -0.686; H 2.605 0.519 0.356; H 1.880 1.878 0.319; H 0.420 -0.435 2.650; H 0.181 -1.811 2.002", "its_clusters_with_outer_waters": [{"hydrogen_bonds_given_to_the_outer_waters": 8, "hydrogen_bonds_taken_from_them": 5, "ωB97M-V_charge_on_them_e": 0.18, "B3LYP-D4_bonds_to_the_centre_Å": {"carboxyl O of C₂O₄": [2.086, 2.087], "H₂O": [2.144, 2.15, 2.163, 2.165]}, "ωB97M-V_chemical_potential_less_that_with_no_outer_waters_kJ_per_mol": -24.9}], "the_first_cluster's_B3LYP-D4_atoms_Å": "Ru 0.000 0.000 0.000; O 0.766 0.776 -1.778; C 1.401 -0.062 -2.510; O 2.044 0.229 -3.530; C 1.309 -1.549 -2.049; O 0.681 -1.732 -0.944; O 1.803 -2.442 -2.747; O -0.648 1.872 0.873; O -1.922 -0.243 -0.932; O 1.962 0.292 0.814; O -0.703 -0.951 1.811; H -0.806 1.784 1.840; H -1.474 2.198 0.440; H -2.483 -0.856 -0.404; H -2.383 0.626 -0.960; H 2.044 0.042 1.771; H 2.138 1.262 0.778; H -0.742 -0.307 2.549; H -1.605 -1.331 1.674; O 1.825 3.036 0.722; H 2.008 3.527 -0.114; H 0.871 2.804 0.676; O 2.016 4.314 -1.700; H 2.345 3.816 -2.496; H 2.368 5.212 -1.784; O -0.966 -3.823 -0.308; H -0.314 -3.136 -0.590; H -1.199 -4.297 -1.121; O -2.838 -2.179 0.745; H -3.670 -2.586 1.028; H -2.272 -2.901 0.362; O 1.715 3.028 3.483; H 1.537 3.905 3.855; H 1.854 3.180 2.520; O 2.667 2.907 -3.945; H 2.472 1.956 -3.766; H 1.895 3.197 -4.479; O -0.451 3.114 -2.448; H 0.003 2.248 -2.295; H 0.198 3.758 -2.096; O -2.578 2.443 -0.905; H -1.903 2.825 -1.524; H -3.355 3.020 -0.940; O 0.177 3.526 -5.118; H 0.001 4.451 -5.346; H -0.170 3.416 -4.200; O -0.357 1.270 3.541; H -0.955 1.459 4.280; H 0.367 1.951 3.595; O 2.090 -0.437 3.437; H 1.837 -1.377 3.288; H 1.260 -0.006 3.715; O 1.114 -2.892 2.578; H 0.706 -3.493 3.219; H 0.379 -2.316 2.264"}], "notes_on_the_results": {"doubts": ["[Ru(H₂O)₆]²⁺: In a cluster with outer waters: It has an imaginary wavenumber of 140i cm⁻¹, which was counted as real, so it may not be a minimum."]}, "run_times": ["a search by a learned potential (OrbMol-v2, with a cheap continuum), with single points by B3LYP-D4 in C-PCM water in PySCF, 3 runs (3 to 19 atoms): 18 to 139 s each on 8 vCPUs (AMD EPYC).", "relaxation of the likeliest forms by B3LYP-D4 in C-PCM water, in PySCF, 3 runs (19 to 22 atoms): 277 to 611 s each on 8 vCPUs (AMD EPYC).", "a search by a learned potential (OrbMol-v2, with a cheap continuum), with single points and forces by B3LYP-D4 in C-PCM water in PySCF (19 atoms): 185 s on 8 vCPUs (AMD EPYC).", "relaxation of the likeliest forms by B3LYP-D4 in C-PCM water, in PySCF, 2 runs (3 to 6 atoms): 17 to 27 s each on 4 vCPUs (AMD EPYC).", "vibrations by B3LYP-D4 in C-PCM water, in PySCF, 2 runs (3 to 6 atoms): 5 to 36 s each on 4 vCPUs (AMD EPYC).", "def2-TZVPD single points in PySCF, in four functionals in SMD water, and in ωB97M-V also in C-PCM and a vacuum, 9 runs (3 to 22 atoms): 11 to 1,044 s each on 4 vCPUs (AMD EPYC, Intel Xeon).", "vibrations by B3LYP-D4 in C-PCM water, in PySCF, 3 runs (19 to 22 atoms): 309 to 685 s each on 16 vCPUs (AMD EPYC, Intel Xeon).", "a search of outer waters by a learned potential (OrbMol-v2, with a cheap continuum), 7 runs (42 to 55 atoms): 415 to 1,328 s each on 32 vCPUs (AMD EPYC, Intel Xeon).", "relaxation with outer waters by B3LYP-D4 in C-PCM water, in PySCF, 7 runs (42 to 55 atoms): 591 to 2,362 s each on 16 vCPUs (AMD EPYC, Intel Xeon).", "vibrations with outer waters by B3LYP-D4 in C-PCM water, in PySCF, 12 runs (42 to 55 atoms): 1,340 to 2,234 s each on 32 vCPUs (AMD EPYC, Intel Xeon).", "def2-TZVPD single points in PySCF, in three functionals in SMD water, 6 runs (42 to 55 atoms): 539 to 1,195 s each on 16 vCPUs (AMD EPYC, Intel Xeon).", "a search by a learned potential (OrbMol-v2, with a cheap continuum), with single points by B3LYP-D4 in C-PCM water in PySCF (22 atoms): 250 s on 16 vCPUs (AMD EPYC).", "a search by a learned potential (OrbMol-v2, with a cheap continuum), with single points and forces by B3LYP-D4 in C-PCM water in PySCF, 2 runs (22 atoms): 353 to 409 s each on 16 vCPUs (AMD EPYC).", "def2-TZVPD single points in PySCF, in three functionals in SMD water (55 atoms): 992 s on 32 vCPUs (AMD EPYC)."]}